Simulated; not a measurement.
{"property": "core-level binding energies and their shifts (XPS)", "surface": "hydroxylated monoclinic HfO₂(001), with 7.6 bridging OH per nm²", "species": "MoF6 (molybdenum hexafluoride), adsorbed whole. Its Mo is bonded to 1 O of the surface; 1 of its F is bonded to 1 Hf of the surface. It accepts 2 hydrogen bonds.", "series": ["Core levels after adsorption of compounds of Mo on hydroxylated monoclinic HfO₂(001), with 7.6 bridging OH per nm², changing the ligands", "Core levels after adsorption of the compounds MF6 on hydroxylated monoclinic HfO₂(001), with 7.6 bridging OH per nm², changing the central atom M", "Core levels after adsorption of MoF6 on hydroxylated HfO₂, changing its form and face", "Core levels after adsorption of MoF6 on monoclinic HfO₂(001), changing how the surface is ended"], "slab": "The slab was cut from the bulk crystal, with 4 trilayers, of which the lowest is held. Water was split on it, at places that were sought with the learned potential PET-MAD and ranked in r²SCAN+rVV10. Its back has the same ending, which is held too. Here its cell has 16 H, 72 O, 32 Hf, Mo and 6 F in all, on 1.06 nm², which makes 0.95 of the added species per nm².", "definition": "A binding energy is the energy that takes one electron out of that atom's core shell, with the other electrons relaxed and the nuclei held, as in the main line of an X-ray photoelectron spectrum (XPS). It counts from the clean face's vacuum level, with the substrate's own lines held where they are on the clean face, as spectra are aligned in practice. A measured spectrum counts from the sample's Fermi level, and so lies several eV lower, so it's the distances between the lines here, the substrate's included, that compare with one. A shift is this line less the other, so that a positive one is a higher binding energy. Its initial-state part is the change in the depth of the shell's Kohn–Sham level without a hole, and its final-state part is the rest, which is negative where the hole is better screened. Satellites, multiplets and vibrations are left out.", "method": "Plane-wave PAW DFT in VASP 6.6.1, in r²SCAN, HSE06 and PBEsol, all on that one structure, with a cutoff of 450 eV, real-space projectors, Gaussian smearing of 0.05 eV, the Γ point, and the Coulomb kernel cut off across the vacuum. The PAW files are H, O, Hf_sv_GW, Mo_sv and F. Each energy is the difference of two self-consistent total energies, with and without the hole (ΔSCF). The hole is spherical and has no spin, and the rest of the core is frozen. The runs have no spin. The electron leaves the slab. Our own classical correction turns the thin slab, with a hole in every cell, into a thick solid with one hole. It treats the hole as a charge in a layered dielectric (after Komsa and Pasquarello, Phys. Rev. Lett. 110, 095505, 2013), whose permittivity is the slab's own answer to a field in r²SCAN. With a hole the bands' fillings are held, with few or no empty bands, so VASP's warnings of too few bands and of their order are expected. The energy is minimised until a step gains under 3 meV, or for at most 16 steps (twice, if those still gain over 30), in PBEsol from the ground state's orbitals, and then in each other functional from the last one's. That aims at the state which grows out of the ground state, though where the hole pulls an empty level down, electrons can drift into it. Charges are Bader's, from critic2, and count the hole's own. They're only a rough guide to a shift, since a hole makes its atom's basin swell, and the border between two atoms of one element moves easily. So a species' gain of Bader electrons overstates what the hole draws from the slab, most of all where its atom is bonded to the surface. A bond here is a distance within about 0.4 Å of the sum of two covalent radii.", "scale": "", "known_errors": "Our lab check was on OH, water and small molecules on oxides, half of them on TiO₂. r²SCAN missed 14 measured shifts between two lines of one element in one sample by 0.30 eV on average, or 11% of their mean size (HSE06 by 0.31 eV and PBEsol by 0.29 eV), and by 1.1 at most, and had the right sign in 14 of the 14 of 0.2 eV or more. It missed 4 distances between lines of unlike elements by 0.34 eV on average, or 0.16% (HSE06 by 0.26 eV and PBEsol by 0.53 eV), and by 0.5 at most. That met our own marks. It had no case like this one, with such a species on this sort of substrate, so these values' errors may be larger. A transition metal's own line in a compound is less sure: r²SCAN missed 6 measured shifts of Ti, Cr, Fe and Co between gases by 0.45 eV on average, or 18% (HSE06 by 0.30 eV). The scale of Mo and Hf is set in a metallic crystal, and carries over to other materials less well. On such scales r²SCAN's binding energies of gases were off from measurements by -0.1 to +0.1 eV for Sn, -1.2 to -0.3 eV for Ti, -1.1 to -0.3 eV for Cr, +0.3 to +0.4 eV for Fe and +0.2 to +0.9 eV for Co (at most 0.3%), and no other element was tested. A distance between such a line and another element's has that error too, and shifts between like compounds should be surer. On the molecules by which we chose the PAW files, r²SCAN's shifts differed on average from those of all-electron PySCF, whose whole core relaxes, by 0.17 eV for Mo (3%; 4 molecules; 0.04 eV in the final-state part alone), 0.03 eV for F (3%; 8 molecules; 0.01 eV in the final-state part alone), 0.04 eV for Hf (2%; 3 molecules; 0.25 eV in the final-state part alone) and 0.03 eV for O (2%; 8 molecules; 0.05 eV in the final-state part alone). In tests on a few insulators and semiconductors, a line moved by 0.03 eV on average and 0.16 at most with the holes twice as far apart, at the same coverage (21 holes, in PBEsol); by 0.03 eV on average and 0.10 at most with a thicker slab (9 holes, in PBEsol); by 0.01 eV on average and 0.08 at most with a finer k-mesh (15 holes, in PBEsol); by 0.03 eV on average and 0.13 at most with a cutoff of 600 eV and exact projectors (9 holes, in r²SCAN). Between our thin slabs of one compound, the distance of the substrate's own lines from each other varies by up to about 0.4 eV (0.7 in SrTiO₃). No shift of a surface species from a free molecule was checked against measurements, and such a one also has the error of the face's vacuum level. The lines are for this coverage, and include the field of the species in the other cells. In three PBEsol tests outside metals, a quarter of the coverage moved a line by 0.14 to 0.37 eV, or 14 to 27% of the species' change to the vacuum level. A line also depends on its structure: bonds 0.02 Å shorter moved one molecule's Hf 4f by 0.22 eV.", "substrate": {"about": "Its own lines are of a hole on one atom near the clean slab's middle, which is only 5 Å under its outermost atoms, moved by their initial-state shifts to the mean of that element's atoms there.", "binding_energy_eV": {"Hf 4f7/2": {"r²SCAN": 21.39, "HSE06": 21.39, "PBEsol": 21.0}, "O 1s": {"r²SCAN": 535.3, "HSE06": 535.31, "PBEsol": 535.4}}, "standard_deviation_of_those_atoms'_levels_in_r²SCAN_eV": {"Hf": 0.03, "O": 0.16}, "electronic_permittivity_in_the_slab's_middle_in_r²SCAN": 4.3, "change_of_the_vacuum_level_from_the_clean_face's_in_r²SCAN_eV": 0.99}, "lines": [{"line": "Mo 3d5/2", "atom": "Mo1", "which_is": "Mo in MoF6, bonded to 6 F, and to O of the surface", "atoms_like_it_with_itself": 1, "bond_lengths_ang": {"F": [1.84, 1.85, 1.85, 1.91, 1.95, 2.11], "surface O": [1.88]}, "height_over_the_clean_face's_outermost_heavy_atom_ang": 1.7, "rerun": "So r²SCAN and HSE06 were run again from r²SCAN's own ground state, which stops sooner, with less of that transfer, and those are the values here. Where a transfer is real, the first value may be the better one. PBEsol's correction for the images takes the new dipole too. At first r²SCAN gave 239.45 eV.", "doubt": "Its energy was slow to settle, probably as electrons drifted into a level that the hole pulls down. So every functional's value may include some or all of that transfer, and a measured line may be split, or lie higher. The functionals differ by over 1 eV, which is far more than usual.", "binding_energy_eV": {"r²SCAN": 239.87, "HSE06": 241.0, "PBEsol": 239.15}, "shifts": [{"from": "free MoF6's Mo bonded to 6 F", "eV": {"r²SCAN": -3.8, "HSE06": -3.83, "PBEsol": -3.76}, "initial-state_part_in_r²SCAN_eV": -1.48, "final-state_part_in_r²SCAN_eV": -2.32}], "in_r²SCAN": {"bader_charge_without_and_with_the_hole_e": [3.11, 2.78], "species'_gain_of_bader_electrons_with_the_hole": 0.67, "correction_for_the_hole's_images_already_included_eV": 3.22}}, {"line": "F 1s", "atom": "F2", "which_is": "F in MoF6, bonded to Mo, and to Hf of the surface", "atoms_like_it_with_itself": 1, "bond_lengths_ang": {"Mo": [2.11], "surface Hf": [2.16]}, "height_over_the_clean_face's_outermost_heavy_atom_ang": 0.9, "binding_energy_eV": {"r²SCAN": 690.04, "HSE06": 690.07, "PBEsol": 689.99}, "shifts": [{"from": "free MoF6's F bonded to Mo", "eV": {"r²SCAN": -3.11, "HSE06": -3.14, "PBEsol": -3.11}, "initial-state_part_in_r²SCAN_eV": -1.96, "final-state_part_in_r²SCAN_eV": -1.15}], "in_r²SCAN": {"bader_charge_without_and_with_the_hole_e": [-0.69, -0.01], "species'_gain_of_bader_electrons_with_the_hole": 0.19, "correction_for_the_hole's_images_already_included_eV": 3.28}}, {"line": "F 1s", "atom": "F3", "which_is": "F in MoF6, bonded to Mo", "atoms_like_it_with_itself": 3, "bond_lengths_ang": {"Mo": [1.85]}, "height_over_the_clean_face's_outermost_heavy_atom_ang": 3.4, "doubt": "Its energy was slow to settle, probably as electrons drifted into a level that the hole pulls down. So every functional's value may include some or all of that transfer, and a measured line may be split, or lie higher. ", "binding_energy_eV": {"r²SCAN": 689.57, "HSE06": 689.66, "PBEsol": 689.55}, "shifts": [{"from": "free MoF6's F bonded to Mo", "eV": {"r²SCAN": -3.57, "HSE06": -3.55, "PBEsol": -3.54}, "initial-state_part_in_r²SCAN_eV": -2.11, "final-state_part_in_r²SCAN_eV": -1.46}], "in_r²SCAN": {"bader_charge_without_and_with_the_hole_e": [-0.53, 0.06], "species'_gain_of_bader_electrons_with_the_hole": 0.35, "range_of_the_like_atoms'_initial-state_shifts_from_this_one_eV": [-0.34, 0.26], "correction_for_the_hole's_images_already_included_eV": 3.55}}, {"line": "F 1s", "atom": "F4", "which_is": "F in MoF6, bonded to Mo", "atoms_like_it_with_itself": 2, "bond_lengths_ang": {"Mo": [1.84]}, "height_over_the_clean_face's_outermost_heavy_atom_ang": 2.6, "doubt": "Its energy was slow to settle, probably as electrons drifted into a level that the hole pulls down. So every functional's value may include some or all of that transfer, and a measured line may be split, or lie higher. ", "binding_energy_eV": {"r²SCAN": 690.23, "HSE06": 690.34, "PBEsol": 690.17}, "shifts": [{"from": "free MoF6's F bonded to Mo", "eV": {"r²SCAN": -2.91, "HSE06": -2.87, "PBEsol": -2.92}, "initial-state_part_in_r²SCAN_eV": -1.42, "final-state_part_in_r²SCAN_eV": -1.49}], "in_r²SCAN": {"bader_charge_without_and_with_the_hole_e": [-0.54, 0.05], "species'_gain_of_bader_electrons_with_the_hole": 0.32, "range_of_the_like_atoms'_initial-state_shifts_from_this_one_eV": [0.0, 0.14], "correction_for_the_hole's_images_already_included_eV": 3.47}}, {"line": "Hf 4f7/2", "atom": "Hf5", "which_is": "surface Hf bonded to 6 O, and to F of the species", "atoms_like_it_with_itself": 1, "bond_lengths_ang": {"O": [2.04, 2.09, 2.09, 2.13, 2.15, 2.23], "species F": [2.16]}, "height_over_the_clean_face's_outermost_heavy_atom_ang": -1.1, "binding_energy_eV": {"r²SCAN": 21.85, "HSE06": 21.89, "PBEsol": 21.42}, "shifts": [{"from": "the substrate's own line", "eV": {"r²SCAN": 0.46, "HSE06": 0.51, "PBEsol": 0.42}, "initial-state_part_in_r²SCAN_eV": 0.27, "final-state_part_in_r²SCAN_eV": 0.19}], "in_r²SCAN": {"bader_charge_without_and_with_the_hole_e": [2.68, 2.85], "correction_for_the_hole's_images_already_included_eV": 3.03}}, {"line": "O 1s", "atom": "O6", "which_is": "surface O bonded to 2 Hf, and to Mo of the species", "atoms_like_it_with_itself": 1, "bond_lengths_ang": {"Hf": [2.13, 2.18], "species Mo": [1.88]}, "height_over_the_clean_face's_outermost_heavy_atom_ang": -0.1, "binding_energy_eV": {"r²SCAN": 536.3, "HSE06": 536.43, "PBEsol": 536.35}, "shifts": [{"from": "the substrate's own line", "eV": {"r²SCAN": 1.0, "HSE06": 1.12, "PBEsol": 0.94}, "initial-state_part_in_r²SCAN_eV": 1.05, "final-state_part_in_r²SCAN_eV": -0.05}], "in_r²SCAN": {"bader_charge_without_and_with_the_hole_e": [-1.1, -0.73], "correction_for_the_hole's_images_already_included_eV": 3.25}}], "agreement_of_the_functionals": {"shifts_whose_sign_they_agree_on": 6, "shifts_whose_sign_they_disagree_on": 0, "their_mean_span": "0.07 eV, or 3% of the shifts' mean size"}, "clean_face's_top_atoms'_binding_energies_in_r²SCAN_eV": ["O bonded to H and 2 Hf, 0.0 Å deep: 536.45", "Hf bonded to 6 O, 1.2 Å deep: 21.38", "Hf bonded to 7 O, 1.5 Å deep: 21.54", "O bonded to 2 Hf, 0.3 Å deep: 534.67", "O bonded to 3 Hf, 1.7 Å deep: 535.20", "O bonded to 4 Hf, 2.8 Å deep: 535.68", "O bonded to H and 2 Hf, 0.7 Å deep: 536.60"], "structure": {"about": "In Å, with z along the outward normal. The atoms with lines are numbered, and the rest of the species and the slab's nearest atoms follow.", "cell_ang": [[10.179, 0.0, 0.0], [0.0, 10.368, 0.0], [0.0, 0.0, 25.0]], "atoms": ["Mo1 0.00 0.00 0.00", "F2 1.90 -0.47 -0.80", "F3 -0.74 0.38 1.65", "F4 0.61 -1.49 0.89", "Hf5 1.48 -0.98 -2.85", "O6 -0.10 0.07 -1.88", "F -1.57 -1.07 -0.17", "F 1.09 1.41 0.46", "F -1.28 1.41 -0.40", "H -1.57 -1.81 -1.65", "H 0.50 2.65 -0.95", "O 2.67 0.57 -3.47", "O 0.91 -2.40 -4.27", "O 3.27 -2.01 -2.50", "O 0.50 -2.55 -1.75", "Hf -0.73 1.67 -3.22", "O 0.36 0.10 -4.44", "H 3.81 -1.49 -1.88", "H 0.91 -3.08 -1.07", "O -1.90 -2.07 -2.53", "O 0.66 2.60 -1.90", "O -1.82 3.31 -2.44", "O -2.43 0.60 -3.46", "H -3.96 2.07 -1.18", "H -1.18 3.98 -2.11", "H -4.05 -3.13 -1.20", "Hf 1.95 1.21 -5.43", "Hf -0.63 -3.64 -3.24", "Hf -3.68 -0.96 -2.94", "Hf -0.25 -1.40 -5.88", "O -5.02 0.12 -2.02"]}, "run_times": ["the ground state of a slab in VASP, in PBEsol and then r²SCAN and then HSE06, with its answer to a field (127 atoms): 2,720 s on 16 vCPUs (AMD EPYC).", "a core hole of a slab in VASP, in PBEsol and then r²SCAN and then HSE06, 6 runs (127 atoms): 1,464 to 1,979 s each on 16 vCPUs (AMD EPYC, Intel Xeon).", "a core hole of a slab in VASP, in r²SCAN and then HSE06 (127 atoms): 1,901 s on 16 vCPUs (AMD EPYC)."]}